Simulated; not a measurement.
{"formula": "Sc2Co5CuB2", "space_group": "P4/mbm", "property": "Bader charges", "method": {"name": "r²SCAN, with Bader's analysis of the density", "program": "our DFT code", "known_error": "In our tests on over 100 crystals, our DFT code's and VASP's mean charges of an element differed by 0.01 e in the median, and by about 0.3 e at most, in perchlorates, where our DFT code's match a calculation with all the electrons."}, "notes": ["A Bader charge is not an oxidation state: in a salt it's usually smaller, and in an alloy it also counts how the atoms share the space.", "Our own script averages the atoms' charges, and gives any maximum of the density on a bond between two like atoms of a non-metal or metalloid to those atoms.", "Electrons between the atoms, as in an electride, count as an atom's unless the density has a maximum there.", "The remaining notes are on the crystal's structure and ground state.", "r²SCAN puts the magnetic metals Cr, Fe and Co too low in energy beside many of their compounds, so one that has been made can seem unstable, most of all where that element is among its competing phases.", "r²SCAN can give a metal moments that are too large, or that the real one lacks, and can choose the wrong order."], "values": {"mean_charges_e": {"Sc": 1.53, "Co": -0.32, "Cu": -0.29, "B": -0.59}, "mean_basin_volumes_Å3": {"Sc": 9.4, "Co": 12.3, "Cu": 12.8, "B": 8.4}}, "structure": {"cell": {"a": 8.652, "c": 2.944}, "sites": [["Sc", "4g", 0.1756, 0.6756, 0], ["Co", "2c", 0, 0.5, 0.5], ["Co", "8j", 0.0684, 0.22, 0.5], ["Cu", "2a", 0, 0, 0], ["B", "4g", 0.3775, 0.8775, 0]], "relaxed_in": "r²SCAN", "starting_structure": "a calculated one from the Alexandria database"}, "ground_state": {"method": "r²SCAN", "program": "our DFT code", "energy_above_hull_meV_per_atom": 70, "magnetic_order": "antiferromagnetic"}, "run_times": {"this_property": ["Our DFT code, r²SCAN single point with Bader charges (20 atoms, 384 k-points, spin-polarised): 3.1 min on 16 vCPUs (Intel Xeon)."]}}